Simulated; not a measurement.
{"formula": "Ag2WO4", "space_group": "Pnnm", "property": "the optical frequencies, with the atoms that move in each", "method": {"name": "lattice dynamics at Γ, starting from the crystal as relaxed in RPBE", "program": "our DFT code", "run_in": "RPBE", "as_run": ["Our DFT code calculated the vibrations at Γ by perturbation theory in RPBE, for the relaxed crystal."], "in_general": "The harmonic frequencies at the zone centre of the primitive cell are calculated in the ground state's own method and magnetic order, for a metal or an insulator. They leave out the longitudinal shift, anharmonicity and the rest of the zone, so they can't show that a crystal is stable. Against 15 or more crystals' measurements, r²SCAN's and HSE06's highest frequency was typically 2 or 3% off, more if soft. Our DFT code gives the force constants, or VASP the forces on displaced atoms, from which our own scripts take them. The scripts impose the crystal's symmetry and the acoustic sum rule, and find the modes.", "caveats": ["An imaginary frequency means that in RPBE the crystal would distort along that vibration."]}, "notes": ["Our DFT code calculated the vibrations at Γ by perturbation theory in RPBE, for the relaxed crystal."], "caution": "Some of these results are doubtful; see the notes after them.", "values": {"lowest_optical_vibration_at_Γ_in_cm⁻¹": -24, "highest_vibration_at_Γ_without_the_longitudinal_shift_in_cm⁻¹": 861}, "structure": {"cell": {"a": 6.119, "b": 10.543, "c": 14.008}, "sites": [["Ag", "2a", 0, 0, 0], ["Ag", "2c", 0, 0.5, 0], ["Ag", "4e", 0, 0, 0.2991], ["Ag", "8h", 0.0038, 0.2313, 0.1319], ["W", "4f", 0, 0.5, 0.3702], ["W", "4g", 0.4854, 0.73, 0], ["O", "4g", 0.2901, 0.3801, 0], ["O", "4g", 0.3391, 0.9153, 0], ["O", "8h", 0.1631, 0.6528, 0.4006], ["O", "8h", 0.1815, 0.1745, 0.4006], ["O", "8h", 0.2012, 0.4362, 0.2914]], "relaxed_in": "RPBE", "starting_structure": "a calculated one from the Materials Project"}, "notes_on_the_results": {"notes": ["Optical vibrations at Γ in cm⁻¹, each with the element that has the largest share of its kinetic energy: 24i (82% Ag), 18i (89% Ag), 14i (81% Ag), 6i (76% Ag), 16 (53% Ag), 21 (72% Ag), 22 (83% Ag), 23 (71% Ag), 27 (74% Ag), 30 (86% Ag), 30 (40% W), 33 (96% Ag), 35 (96% Ag), 35 (99% Ag), 36 (84% Ag), 41 (86% Ag), 41 (55% Ag), 41 (100% Ag), 42 (88% Ag), 42 (71% Ag), 43 (45% Ag), 44 (76% Ag), 45 (92% Ag), 48 (92% Ag), 48 (85% Ag), 49 (87% Ag), 50 (89% Ag), 50 (65% Ag), 51 (90% Ag), 53 (81% Ag), 53 (44% Ag), 54 (83% Ag), 57 (62% Ag), 58 (70% Ag), 59 (78% Ag), 60 (74% Ag), 60 (76% Ag), 66 (53% W), 66 (44% O), 70 (95% Ag), 70 (98% Ag), 72 (94% Ag), 73 (97% Ag), 74 (96% Ag), 75 (44% Ag), 87 (53% Ag), 88 (49% Ag), 91 (51% Ag), 93 (72% W), 93 (75% W), 94 (60% Ag), 95 (51% Ag), 95 (56% O), 96 (61% Ag), 103 (51% O), 104 (44% Ag), 105 (44% Ag), 111 (48% W), 111 (51% W), 129 (64% Ag), 129 (66% Ag), 146 (46% W), 146 (37% Ag), 147 (45% W), 149 (45% Ag), 150 (96% O), 151 (97% O), 155 (57% O), 158 (72% O), 165 (74% W), 165 (76% W), 166 (59% O), 168 (64% O), 172 (37% W), 176 (42% W), 181 (53% O), 183 (62% O), 194 (80% O), 194 (46% W), 194 (45% W), 196 (82% O), 196 (77% O), 197 (84% O), 199 (82% O), 201 (88% O), 205 (73% O), 209 (83% O), 227 (94% O), 230 (96% O), 238 (97% O), 239 (85% O), 241 (85% O), 244 (94% O), 282 (98% O), 287 (96% O), 287 (97% O), 289 (86% O), 290 (99% O), 293 (90% O), 305 (93% O), 307 (89% O), 307 (83% O), 308 (85% O), 309 (93% O), 309 (90% O), 314 (90% O), 314 (91% O), 315 (94% O), 316 (93% O), 330 (86% O), 342 (92% O), 342 (94% O), 342 (92% O), 344 (94% O), 344 (92% O), 351 (94% O), 351 (93% O), 352 (96% O), 357 (93% O), 362 (95% O), 362 (94% O), 364 (94% O), 372 (93% O), 375 (99% O), 383 (96% O), 406 (95% O), 407 (94% O), 444 (99% O), 445 (99% O), 452 (99% O), 454 (99% O), 455 (99% O), 458 (99% O), 518 (96% O), 521 (95% O), 534 (97% O), 544 (97% O), 547 (94% O), 547 (94% O), 590 (96% O), 595 (95% O), 628 (96% O), 633 (95% O), 633 (95% O), 654 (96% O), 694 (91% O), 701 (91% O), 704 (92% O), 727 (90% O), 733 (92% O), 734 (92% O), 735 (91% O), 738 (92% O), 767 (91% O), 772 (91% O), 773 (90% O), 776 (90% O), 834 (98% O), 839 (97% O), 842 (97% O), 842 (97% O), 844 (97% O), 849 (97% O), 858 (96% O), 861 (96% O). In a polar crystal these are the transverse frequencies.", "An imaginary frequency means that in RPBE the crystal would distort along that vibration. Moving the atoms along the vibration at 24i cm⁻¹ would lower the space group to P2_1/c.", "By site, the lowest vibration's kinetic energy is 81% Ag3.", "With an imaginary vibration, no element's frequency in step with its copies is given, nor the root mean square of all."]}, "run_times": {"this_calculation": ["Our DFT code, RPBE DFPT Γ-point phonons with their ground state (56 atoms, 24 k-points): 6.8 min on 16 vCPUs (AMD EPYC)."]}}